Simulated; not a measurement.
{"material": "amorphous Sb₂₂Te₅₉Se₁₉", "nominal_atomic_percent": {"Sb": 22.0, "Se": 19.0, "Te": 59.0}, "how_its_cells_were_made": "A learned potential (a NEP) cooled 6 melts of about 100 atoms (starting temperature 1200 K) at 0.7 K/ps, under 0.3 GPa, and another, PET-MAD, annealed them. VASP, in r²SCAN+rVV10 without spin, then relaxed each glass's atoms and volume at 0 K. The melts were cooled under a load, which was chosen to bring six trial glasses near their measured densities. So fast a quench leaves more disorder than a real glass has, and the composition may really crystallise or unmix.", "cell": "Number 6 of 6. One cell's values scatter about the glass's.", "atoms_in_the_cell": {"Sb": 22, "Se": 19, "Te": 59}, "structure": {"method": "A learned potential's quench, last relaxed in r²SCAN+rVV10 by our DFT code.", "cubic_cell_side_angstrom": 15.13, "positions_angstrom": {"Sb": [[12.52, 5.51, 9.32], [12.58, 0.07, 5.89], [7.0, 1.74, 10.66], [3.55, 2.44, 7.12], [4.69, 1.31, 13.76], [11.19, 4.69, 5.02], [5.67, 8.86, 2.64], [14.51, 10.84, 1.92], [3.16, 6.76, 5.28], [14.96, 3.59, 6.51], [7.36, 2.92, 6.8], [5.18, 12.86, 11.6], [2.75, 9.82, 7.94], [1.59, 10.93, 11.55], [9.21, 2.0, 14.26], [0.8, 14.89, 3.45], [10.01, 7.73, 11.44], [0.71, 1.62, 14.34], [11.03, 7.59, 2.0], [5.54, 13.06, 3.07], [12.33, 1.63, 1.71], [7.22, 12.56, 7.14]], "Se": [[9.03, 3.23, 12.0], [1.42, 8.58, 5.99], [12.75, 6.86, 0.14], [11.83, 5.94, 12.1], [2.86, 2.95, 14.78], [4.01, 10.62, 10.66], [1.82, 4.36, 7.99], [5.69, 8.33, 5.2], [14.87, 2.3, 1.55], [5.62, 6.44, 1.82], [0.53, 9.65, 9.54], [11.53, 7.89, 8.87], [13.57, 5.74, 6.76], [5.73, 1.43, 5.42], [7.35, 14.99, 12.48], [12.74, 2.74, 4.11], [12.39, 6.8, 4.06], [5.42, 3.86, 8.27], [4.91, 2.85, 11.68]], "Te": [[13.35, 12.86, 11.42], [5.69, 7.05, 13.41], [6.77, 1.96, 2.43], [1.4, 13.87, 0.69], [1.81, 12.35, 4.39], [11.38, 1.45, 10.86], [1.06, 4.72, 4.2], [4.93, 10.85, 5.63], [6.33, 7.99, 9.11], [0.19, 6.36, 10.18], [14.24, 10.53, 14.34], [8.37, 13.01, 4.55], [1.62, 8.87, 13.61], [9.34, 14.73, 1.43], [4.75, 11.52, 14.29], [9.1, 14.67, 8.1], [12.08, 0.61, 13.74], [9.24, 13.46, 10.94], [3.08, 7.25, 2.28], [6.75, 3.3, 15.12], [11.75, 10.34, 2.33], [3.43, 3.17, 4.39], [6.69, 6.08, 11.02], [5.19, 14.69, 9.09], [9.51, 4.5, 8.96], [7.46, 5.36, 5.28], [7.51, 11.25, 10.93], [6.98, 12.83, 0.39], [3.77, 7.2, 8.46], [11.2, 2.45, 8.04], [14.1, 7.33, 12.45], [13.84, 11.1, 6.3], [13.66, 0.01, 9.95], [0.32, 3.53, 10.71], [4.55, 0.4, 1.89], [0.0, 6.51, 0.91], [2.65, 14.51, 12.42], [3.07, 11.87, 1.69], [9.43, 0.38, 5.25], [0.33, 15.03, 6.63], [3.87, 13.8, 5.61], [9.6, 6.76, 7.02], [8.34, 9.72, 15.06], [3.06, 6.44, 13.02], [11.68, 12.68, 6.99], [11.14, 10.09, 12.44], [2.6, 0.21, 9.79], [9.0, 7.13, 14.32], [14.15, 3.56, 13.17], [10.11, 9.37, 5.64], [8.77, 10.27, 7.91], [13.22, 14.01, 3.37], [0.47, 12.47, 7.9], [0.18, 8.28, 2.98], [10.93, 3.91, 0.51], [9.14, 4.61, 2.9], [8.51, 9.48, 2.77], [10.93, 13.41, 14.74], [11.36, 11.43, 9.93]]}}, "density": {"method": "The volume that VASP's r²SCAN+rVV10 gave after the learned potential's quench.", "known_error": "It was about 4% under the measured density in 32 chalcogenide glasses and films.", "g_per_cm3": 5.61}, "thermal_conductivity": {"method": "Calculated by the harmonic theory of Allen and Feldman, in r²SCAN+rVV10 without spin, by our plane-wave PAW DFT code. That relaxed the cell's atoms again at its volume, to 0.003 eV/Å, and found its force constants by perturbation theory, at 300 eV and Γ. They were interpolated to 4×4×4 wavevectors. The long-ranged forces of the Born charges are left out in this cell, where the filled and empty levels at that k-point, which may be a defect's, lie within 0.5 eV, and the levels there are smeared by 0.05 eV. A mode's diffusivity sums its couplings to the others by the heat flux, and we gave that sum's delta function a Gaussian's standard deviation of 0.27 meV, which is four spacings of the lower half of the modes. The modes have Bose–Einstein statistics, and the structure is frozen at every temperature. Anharmonicity, the long free paths of sound waves, any electrons' heat and a film's interfaces are left out.", "known_error": "It usually reads low, and it failed its check on changes. For about 35 chalcogenide glasses and films at room temperature, it gave a median of about 0.75 of the measured value, and 0.6 to 1.15 for eight in ten. Most bulk selenides read about 0.7, as did Ge₂Sb₂Te₅, the best-measured film, while one laboratory's films and two Te-rich glasses mostly read high. It followed the changes among bulk Ge–Ga–Se glasses, but among like tellurides it did worse than assuming none. Other temperatures are unchecked, and many such glasses soften or crystallise below 600 K.", "cautions": ["Some of these results are doubtful; see the notes after them."], "at_300_k_w_per_m_k": 0.154, "along_x_y_and_z_at_300_k_w_per_m_k": [0.173, 0.114, 0.174], "by_temperature_w_per_m_k": {"100 K": 0.145, "150 K": 0.15, "200 K": 0.152, "250 K": 0.153, "300 K": 0.154, "400 K": 0.154, "500 K": 0.154, "600 K": 0.154}, "notes_on_the_results": {"cautions": ["In this cell, some interpolated modes away from Γ are imaginary, and are left out."]}}, "run_times": ["r²SCAN+rVV10 relaxation, perturbation theory and Allen–Feldman sums in our DFT code (100 atoms): 3,651 s on 16 vCPUs (AMD EPYC)."]}